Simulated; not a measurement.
{"formula": "Cs2CoPd2S4", "space_group": "Fmmm", "property": "electric field gradients and quadrupole couplings", "method": {"name": "r²SCAN+rVV10", "program": "dft", "known_error": "In our tests on 74 crystals, none a known magnet or with a U, 83 quadrupole couplings lay typically 10% from the measured ones, but small ones can be far off, and in four salts with nearly degenerate d orbitals Fe's Mössbauer splittings were mostly 1.6 to 3 times too large."}, "notes": ["The gradients are for atoms at rest. Vzz is the tensor's principal value of largest size. A coupling is the size of eQVzz/h, for the isotope's tabulated quadrupole moment Q (Stone, IAEA, INDC(NDS)-0833, 2021).", "The remaining notes are on the crystal's structure and ground state.", "r²SCAN's large moments can open a gap in a chalcogenide or pnictide of Fe, Co or Ni that is really a metal, as FeSe is, though a real gap may also be over twice as wide.", "r²SCAN+rVV10 can choose the wrong magnetic order, or give one to a crystal that really has none."], "caution": "Some of these results are doubtful; see the notes after them.", "values": {"sites": {"Cs": {"Vzz_1e21_V_per_m2": -5.75, "asymmetry": 0.14, "isotope": "133Cs", "quadrupole_coupling_size_MHz": 0.477, "highest_NQR_line_MHz": 0.102}, "Co": {"Vzz_1e21_V_per_m2": 11.4, "asymmetry": 0.83, "Vzz_axis": "at 50° to its shortest bond (to S)", "isotope": "59Co", "quadrupole_coupling_size_MHz": 115, "highest_NQR_line_MHz": 22.9}, "Pd": {"Vzz_1e21_V_per_m2": null}, "S": {"Vzz_1e21_V_per_m2": -4.18, "asymmetry": 0.92, "isotope": "33S", "quadrupole_coupling_size_MHz": 7.02, "highest_NQR_line_MHz": 3.98}}}, "structure": {"cell": {"a": 6.29, "b": 10.192, "c": 14.27}, "sites": [["Cs", "8i", 0, 0, 0.3366], ["Co", "4a", 0, 0, 0], ["Pd", "8e", 0.25, 0.25, 0], ["S", "16m", 0, 0.1607, 0.1052]], "relaxed_in": "r²SCAN+rVV10", "starting_structure": "a calculated one, made by putting other elements into a structure from the Materials Project or the Crystallography Open Database and relaxing it with the learned potential PET-OMat"}, "ground_state": {"method": "r²SCAN+rVV10", "program": "dft", "energy_above_hull_meV_per_atom": 19, "magnetic_order": "antiferromagnetic"}, "notes_on_the_results": {"notes": ["In 10²¹ V/m², Vzz comes out as +5.53 (asymmetry 0.68) at Pd. That isn't given as a value, since it's what is left of large parts that cancel, on which our codes have disagreed.", "By Löwdin's projections, Co's d orbitals hold 7.74 electrons, and dxy + dx²−y² − (dxz + dyz)/2 − dz² is +0.50, with z along the axis of Vzz. These counts move charge from anions to cations, so they compare only between sites with like neighbours, and to about 0.03 electron. A positive imbalance makes Vzz more positive, but uneven p orbitals, which aren't counted, often outweigh it.", "The gradients are those of the magnetic state, whose order, uneven filling of the orbitals or slight distortion can give a site a gradient or an asymmetry that the structure's symmetry forbids. Where it makes a site's atoms differ, the largest is given. Vzz runs from +5.18 to +5.53 at Pd. An NQR line leaves out the hyperfine field of that order, which would split it.", "Where the asymmetry is near 1, Vzz's sign and axis say little.", "The remaining notes are on the crystal's structure and ground state.", "In its magnetic order, a distortion strains the crystal by up to 1.1% and shifts atoms by up to 0.02 Å, which is averaged out in the structure that is given."]}, "run_times": {"this_property": ["r²SCAN+rVV10 single point with electric field gradients (36 atoms, 64 k-points, spin-polarised): 4.3 min on 16 vCPUs (Intel Xeon).", "r²SCAN+rVV10 single point (36 atoms, 64 k-points, spin-polarised): 1.9 min on 16 vCPUs (AMD EPYC).", "Together these used 1.7 vCPU-hours."]}}